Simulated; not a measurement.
{"formula": "Ca2TiO4", "space_group": "Pnma", "property": "point defect", "of": {"defect": "Ti on Ca's site", "site": ["Ca", "4a", 0, 0, 0]}, "method": {"name": "DD-RSH-CAM supercell at one k-point, with the atoms held where r²SCAN left them after a search in PBEsol, and corrected for its size", "program": "VASP 6.6.1, with our DFT code for the band gap and the permittivities, and pydefect 0.10.1 for the correction"}, "notes": ["VASP then ran DD-RSH-CAM on six of the defect's structures and on the perfect cell, with the atoms held. Those are the states that were stable in r²SCAN or might become so, with any other spin that lay lowest in PBEsol but that neither of the two could hold, and the hybrid hasn't tested any other charge. The valence-band top is the perfect cell's highest level, moved by r²SCAN's step from its k-point to the true top, and the gap of 7.7 eV is DD-RSH-CAM's by our DFT code. DD-RSH-CAM's share of exact exchange falls from 100% at short range to 31% at long range, which is the inverse of the crystal's electronic permittivity, and is half way between at 0.3 Å. Where a band edge is made of d levels whose shell isn't full, DD-RSH-CAM's gap can be far too wide: by 1 to 3 eV in the monoxides from MnO to NiO (Liu et al., 2020, J. Phys.: Condens. Matter 32, 015502). In our tests it is 0.7 eV too wide in TiO₂, whose shell is empty, and in LiCoO₂, whose cobalt has no moment, it is 6.5 eV where HSE06 gives 4.2.", "The remaining notes are on the crystal's structure and ground state.", "In a wide-gap oxide of Ti, V, Nb, Ta, Mo or W, the gap in r²SCAN is typically 0 to 15% below the measured edge of absorption, by our tests."], "caution": "Some of these results are doubtful; see the notes after them.", "structure": {"cell": {"a": 11.356, "b": 6.754, "c": 5.39}, "sites": [["Ca", "4a", 0, 0, 0], ["Ca", "4c", 0.2223, 0.25, 0.4929], ["Ti", "4c", 0.4038, 0.25, 0.9351], ["O", "4c", 0.0479, 0.25, 0.7152], ["O", "4c", 0.4071, 0.25, 0.2755], ["O", "8d", 0.1633, 0.5397, 0.2802]], "relaxed_in": "r²SCAN", "starting_structure": "a guess, made by putting other elements into another crystal's structure, and relaxing or resizing it with learned potentials"}, "values": {"stable_charges": null, "transition_levels": null}, "ground_state": {"method": "r²SCAN", "program": "our DFT code", "energy_above_hull_meV_per_atom": 0, "magnetic_order": "none"}, "notes_on_the_results": {"notes": ["Charges from +2 to −2 were calculated, in a supercell of 112 atoms whose images lie 12.7 Å apart. There, at one mean-value k-point, away from Γ, VASP relaxed 25 defect structures with PBEsol, and then, with r²SCAN, the best at each charge that the defect held. A relaxation stops, often at its first step in the second functional, once it is predicted to gain under 4 meV more in the first or 8 meV in the second, and that gain is counted. One that runs out of steps may have up to 50 meV left. The size correction (after Kumagai and Oba) uses a static permittivity of 8.2 to 8.6 by axis. Of two sites it is on the one that is lowest at a charge of +2, by 0.31 eV in PBEsol. Its other charges were started only there, and on another site its levels may differ.", "Its levels in DD-RSH-CAM aren't settled, since not every run finished soundly.", "Counting from the valence-band top, the study from r²SCAN's energies, in HSE06's gap of 5.8 eV, has (+2/+1) at 3.02 eV; (+1/0) at 4.53 eV; (0/−1) at 5.66 eV. That puts (+2/+1) 2.81 eV, (+1/0) 1.30 eV and (0/−1) 0.17 eV below HSE06's conduction-band bottom.", "These further numbers aren't settled. By DD-RSH-CAM's own states, at +2, +1 and −2, (+2/+1) lies 3.50 eV above the valence-band top, and (+1/−2) lies 0.26 eV below the conduction-band bottom."], "on_the_method": {"known_error": "This sort of defect wasn't checked systematically, but donors' levels deeper than 0.1 eV were 0.4 eV from measured ones on average, and anion vacancies' 0.2 eV."}}, "run_times": {"this_property": ["Our DFT code, r²SCAN DFPT permittivity and Born charges with their ground state (28 atoms, 24 k-points, further k-points of its own for the field's response): 18 s on 16 vCPUs (AMD EPYC).", "Our DFT code, RPA@r²SCAN dielectric matrix at one q-point with its ground state (28 atoms, 2 k-points, 1,725 empty bands, 150 eV screening cutoff): 77 s on 16 vCPUs (AMD EPYC).", "Our DFT code, DD-RSH-CAM single point (28 atoms, 18 k-points): 93 s on 16 vCPUs (AMD EPYC).", "Our DFT code, r²SCAN single point (28 atoms, 24 k-points): 15 s on 4 vCPUs (AMD EPYC).", "Our DFT code, HSE06 single point (28 atoms, 18 k-points): 84 s on 16 vCPUs (AMD EPYC).", "Our DFT code, r²SCAN single point with band energies (28 atoms, 64 k-points, bands at 4 k-points): 12 s on 16 vCPUs (AMD EPYC).", "Our DFT code, r²SCAN DFPT Γ-point phonons, permittivity and Born charges with their ground state (28 atoms, 24 k-points, further k-points of its own for the field's response): 58 s on 16 vCPUs (AMD EPYC).", "pydefect, finite-size charge corrections, 28 runs: 2 to 4 s each on 4 vCPUs, summing to 70 s.", "Its runs, timed or not, include those on the perfect crystal, and the semilocal search for the defect's structures."]}}